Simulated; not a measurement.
{"formula": "TlFe3(SO4)2(OH)6", "space_group": "R-3m", "property": "band gap", "method": {"name": "HSE06, without phonons or spin–orbit coupling, but for the values that name the coupling", "program": "dft", "known_error": "In our tests on 44 magnetic insulators of 3d metals, HSE06 missed the measured gap, mostly an edge of absorption, by 0.7 eV on average, and was usually too wide."}, "notes": ["The least direct gap is taken within one spin.", "Excitations within a partly filled d shell can absorb light far below this gap.", "That is with the moments along c, and is only an estimate, since a magnet's band edges may be other states in the two methods.", "Coordinates of k are in the reciprocal axes of the conventional cell.", "The remaining notes are on the crystal's structure and ground state.", "r²SCAN+U can choose the wrong magnetic order, or give one to a crystal that really has none."], "caution": "The crystal's structure or ground state is in some doubt; see the notes after the results.", "structure": {"cell": {"a": 7.365, "c": 17.638}, "sites": [["Tl", "3a", 0, 0, 0], ["Fe", "9d", 0.5, 0, 0.5], ["H", "18h", 0.1382, 0.8618, 0.5557], ["S", "6c", 0, 0, 0.3053], ["O", "6c", 0, 0, 0.3882], ["O", "18h", 0.1097, 0.8903, 0.7235], ["O", "18h", 0.1281, 0.8719, 0.1373]], "relaxed_in": "r²SCAN+U (U = 2.5 eV on Fe)", "starting_structure": "a measured one from the Crystallography Open Database"}, "values": {"band_gap_eV": 2.73, "gap_type": "indirect, but nearly direct", "valence_top_at": "zone-boundary point k = (0, 0.5, 1)", "conduction_bottom_at": "Γ", "least_direct_gap_eV": 2.75, "least_direct_gap_at": "zone-boundary point k = (0, 0.5, 1)", "band_gap_with_spin_orbit_eV": 2.71, "sizes_of_the_largest_moments_within_atomic_spheres_μB": {"Fe": 4.09}}, "ground_state": {"method": "r²SCAN+U", "program": "dft", "energy_above_hull_meV_per_atom": 0, "band_gap_eV": 1.99, "band_gap_with_spin_orbit_eV": 1.98, "magnetic_order": "ferrimagnetic", "kind_of_order_is_decided_in_this_method": false}, "notes_on_the_results": {"notes": ["Both edges belong to the minority spin.", "The gap with spin–orbit coupling is HSE06's, less the 0.02 eV that the coupling takes from the gap in r²SCAN+U on this structure.", "The remaining notes are on the crystal's structure and ground state.", "The crystal's relaxation began in space group R32 with 26 atoms in the primitive cell, and ended within 0.03 Å of the higher symmetry of space group R-3m.", "The magnetic order is undecided, since the lowest states are too close to rank with confidence.", "The gap depends on the order: in r²SCAN+U and on the same k-points, another state, with opposed spins and no net moment, has a gap that is 0.17 eV wider.", "A non-collinear magnetic order, of which none was calculated, is likely to be lower.", "In its magnetic order, a distortion shifts atoms by up to 0.01 Å, which is averaged out in the structure that is given."]}, "run_times": {"this_property": ["HSE06 single point with band energies (26 atoms, 3×3×3 k-mesh, bands at 6 k-points, spin-polarised): 62 s on 16 vCPUs (AMD EPYC)."]}}